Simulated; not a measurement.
{"formula": "IrTe6Cl3", "space_group": "R-3c", "property": "band gap", "method": {"name": "HSE06, without phonons or spin–orbit coupling, but for the values that name the coupling", "program": "dft", "known_error": "We have no test on such crystals, and in our tests on nine compounds of Pd, Pt or Ir without moments, none an oxide, fluoride or chloride, HSE06 missed the measured gap by 0.3 eV on average, either way."}, "notes": ["In our tests on eight semiconductors of Ru or Ir, HSE06's gaps were 0.3 eV wider than measured on average, and r²SCAN's were the nearer in six.", "The change that spin–orbit coupling makes to the gap is from HSE06 made self-consistent with it.", "HSE06's band edges weren't searched for again with the coupling, so its gap with that may really be narrower.", "Coordinates of k are in the reciprocal axes of the conventional cell."], "caution": "The crystal's structure or ground state is in some doubt; see the notes after the results.", "structure": {"cell": {"a": 14.407, "c": 9.726}, "sites": [["Ir", "6a", 0, 0, 0.25], ["Te", "36f", 0.0785, 0.1762, 0.0949], ["Cl", "18e", 0.7312, 0, 0.25]], "relaxed_in": "r²SCAN+rVV10", "starting_structure": "a calculated one from the Materials Project"}, "values": {"band_gap_eV": 1.68, "gap_type": "indirect", "valence_top_at": "Γ", "conduction_bottom_at": "zone-boundary point k = (0.5, 0.5, 0)", "least_direct_gap_eV": 2.0, "least_direct_gap_at": "zone-boundary point k = (0.5, 0.5, 0)", "band_gap_with_spin_orbit_eV": 1.29, "least_direct_gap_with_spin_orbit_eV": 1.5}, "ground_state": {"method": "r²SCAN+rVV10", "program": "dft", "energy_above_hull_meV_per_atom": 0, "band_gap_eV": 1.27, "band_gap_with_spin_orbit_eV": 0.93, "magnetic_order": "none"}, "notes_on_the_results": {"notes": ["The remaining notes are on the crystal's structure and ground state.", "The ground state's band edges weren't searched for again with spin–orbit coupling, so its gap with that may be too wide."]}, "run_times": {"this_property": ["HSE06 single point with band energies (20 atoms, 3×3×3 k-mesh, bands at 3 k-points): 61 s on 16 vCPUs (AMD EPYC).", "HSE06 single point (20 atoms, 2×2×2 k-mesh): 18 s on 16 vCPUs (AMD EPYC).", "HSE06+SOC single point (20 atoms, 2×2×2 k-mesh): 48 s on 32 vCPUs (AMD EPYC).", "Together these used 47 vCPU-minutes."]}}